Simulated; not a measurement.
{"formula": "Hf3ZrCo4", "space_group": "R-3m", "property": "optical response and colour of a metal", "method": {"name": "r²SCAN", "program": "dft", "known_error": "In our tests on 21 metals, its reflectance near 633 nm missed the measured one by 4 percentage points in the median, but by 19 to 28 in copper, TiN and AuAl₂, and in an earlier test by 38 in VN."}, "notes": ["The spectrum is that of independent particles, without local fields or spin–orbit coupling. The free electrons' damping isn't calculated, but taken as 0.1 eV. The transitions between bands are smeared by 0.1 eV, and their lifetimes, which would smooth peaks and dips, are left out.", "A reflectance is a flat surface's at normal incidence, and the colour is that of its mirror reflection in daylight. They and ε are means over polarisations. The film is free-standing and has that mean ε, and the sunlight is AM1.5G. The sphere is far smaller than the wavelength, and a value for a range is a mean over photon energy.", "These are the figures of the magnetic order that is given, and can change much with that order. The plasma energy and colour can be far off if the moments are false.", "The lowest plasmon is taken as the first energy at which ε₁ rises through zero with an ε₂ under 2, or under 5 if that zero is sharp. The strongest peak of energy loss can lie far higher. Over 8 eV ε₁ often grazes zero, so the plasmon can be many eV wide, and another zero could have counted. Its energy hasn't been tested against measurement.", "The remaining notes are on the crystal's structure and ground state.", "r²SCAN puts the magnetic metals Cr, Fe and Co too low in energy beside many of their compounds, so one that has been made can seem unstable, most of all where that element is among its competing phases.", "r²SCAN can give a metal moments that are too large, or that the real one lacks, and can choose the wrong order."], "structure": {"cell": {"a": 4.493, "c": 22.047}, "sites": [["Hf", "3a", 0, 0, 0], ["Hf", "6c", 0, 0, 0.2506], ["Zr", "3b", 0, 0, 0.5], ["Co", "6c", 0, 0, 0.1243], ["Co", "6c", 0, 0, 0.3744]], "relaxed_in": "r²SCAN", "starting_structure": "a calculated one from the Alexandria database"}, "values": {"unscreened_plasma_energy_of_free_electrons_eV": 4.42, "polarisation_of_plasmon_and_onset": "none, as they are those of the mean ε", "lowest_plasmon_eV": 17.86, "interband_onset_eV": null, "reflectance_percent": {"450 nm": 49, "550 nm": 43, "633 nm": 43, "650 nm": 43}, "permittivity_at_633_nm": {"ε1": 9.3, "ε2": 15}, "interband_ε2": {"0.5 eV": 20, "0.75 eV": 22, "1 eV": 20, "1.25 eV": 14, "1.5 eV": 11, "2 eV": 15, "3 eV": 20, "5 eV": 13}, "colour_CIELAB": {"L*": 72, "a*": 2, "b*": -6, "C*": 6}, "sunlight_absorbed_by_an_opaque_piece_percent": 50, "daylight_through_a_10_nm_film_percent": 28, "width_of_hyperbolic_range_eV": 0.0, "absorption_of_a_small_sphere_in_water_um2_per_um3": {"400 to 700 nm": 10, "700 to 1350 nm": 7.8}, "mean_interband_ε2_from_800_to_2500_nm": 18}, "ground_state": {"method": "r²SCAN", "program": "dft", "energy_above_hull_meV_per_atom": 2, "magnetic_order": "ferromagnetic"}, "notes_on_the_results": {"notes": ["The free electrons' plasma energy is 4.42 eV (4.4 across c and 4.5 along c). The mean ε₁ first rises through zero at 1.33 eV, but with an ε₂ of 13 that is too damped to count as a plasmon. The lowest zero that is sharp, or has little loss, is the plasmon at 17.86 eV.", "Up to 8 eV, the mean ε₂ of the transitions between bands has a local peak of 20 at 2.9 eV. It is already over 1 at 0.3 eV, the lowest energy that is looked at, so no onset is given. A clear window, in which it stays under 1 just above the plasmon, is looked for only where the plasmon lies under 5 eV.", "Between 0.5 and 5 eV, a small sphere of it in water absorbs with its most prominent peak at 1.37 eV, where its cross-section for each volume is 10 μm² per μm³ and ε is 1.2 + 13i. By 5 eV that cross-section has risen further, to 42. The sphere's plasmon needs ε₁ near −3.5 and a small ε₂."]}, "run_times": {"this_property": ["r²SCAN single point with independent-particle optics (8 atoms, 864 k-points, 161 bands, k·p interpolation between the k-points, spin-polarised): 87 s on 16 vCPUs (AMD EPYC)."]}}